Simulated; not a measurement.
{"formula": "Sc4N3F2", "space_group": "C2/m", "property": "relaxed structure and formation energy", "method": {"name": "r²SCAN", "program": "dft", "known_error": "On compounds other than oxides and halides in our tests, it missed measured formation enthalpies by 0.06 eV per atom and volumes by 1.6% on average. Its competing phases and elements may have used any of our builds. Put on one zero, their energies agreed within 0.13 meV per atom in nine of ten, but about one magnetic run in fifty ended in another state."}, "notes": ["A learned potential took the relaxation's first steps, and DFT finished it. No distortion of lower symmetry was looked for, except any that an order of spins or orbitals brings, so the crystal may be unstable against one.", "The hull is built from a list of measured and predicted phases of these elements, in the same method. Most of those were relaxed by a learned potential and then loosely by DFT, which in a few left the potential's cell as it was.", "In our tests the cohesive energies of 22 transition metals missed by 0.4 eV per atom on average, and a compound carries its elements' errors in proportion.", "The states at the Fermi level are averaged over about 0.1 eV.", "A label such as Sc1 counts that element's sites, in the structure's order.", "The formation energy is relative to hcp Sc (ferromagnetic in r²SCAN, unlike the real metal; the moments lower that metal by about 40 meV per Sc atom), N₂ molecules and F₂ molecules.", "Our list of phases has no other structure of this formula, so none was compared."], "structure": {"cell": {"a": 10.636, "b": 3.153, "c": 8.119, "beta": 123.62}, "sites": [["Sc", "4i", 0.2232, 0, 0.2803], ["Sc", "4i", 0.4038, 0, 0.1023], ["N", "2a", 0, 0, 0], ["N", "4i", 0.1947, 0, 0.8048], ["F", "4i", 0.3668, 0, 0.611]], "relaxed_in": "r²SCAN", "before_relaxation": {"source": "a calculated one from the Alexandria database", "space_group": "C2/m", "cell": {"a": 10.695, "b": 3.172, "c": 8.175, "beta": 123.22}, "sites": [["Sc", "4i", 0.2213, 0, 0.2782], ["Sc", "4i", 0.4029, 0, 0.1013], ["N", "2a", 0, 0, 0], ["N", "4i", 0.1968, 0, 0.8068], ["F", "4i", 0.3688, 0, 0.6104]]}}, "values": {"formation_energy_eV_per_atom": -2.645, "energy_above_hull_meV_per_atom": 78, "cohesive_energy_eV_per_atom": 6.23, "band_gap_eV": 0.0, "states_at_fermi_level_per_eV_per_atom": 0.21, "unenhanced_sommerfeld_coefficient_mJ_per_K2_per_mol_of_atoms": 0.5, "density_g_per_cm3": 3.81, "volume_Å3_per_atom": 12.6, "magnetic_order": "none", "dimensions_of_bonding": 3, "is_polar": false, "nearest_neighbours_Å": {"Sc–N": 2.1, "Sc–F": 2.24}, "neighbours": {"Sc1": "3 N (2 at 2.10 and 1 at 2.20 Å) and 3 F (1 at 2.24 and 2 at 2.26 Å) [ScN₃F₃ octahedron, angles 72 to 105°]", "Sc2": "5 N (1 at 2.20, 2 at 2.24 and 2 at 2.27 Å) and 1 F at 2.25 Å [ScN₅F octahedron, angles 86 to 95°]", "N1": "6 Sc (2 at 2.20 and 4 at 2.27 Å)", "N2": "5 Sc (2 at 2.10, 1 at 2.20 and 2 at 2.24 Å)", "F": "4 Sc (1 at 2.24, 1 at 2.25 and 2 at 2.26 Å)"}, "shortest_distances_of_other_pairs_Å": {"Sc–Sc": 2.98}, "lowest_mixture_of_other_formulas": [{"formula": "Sc6N5", "space_group": "C2/m", "share_of_atoms": 0.407, "formation_energy_eV_per_atom": -2.002, "structure_is_from": "Alexandria"}, {"formula": "ScF3", "space_group": "Pm-3m", "share_of_atoms": 0.296, "formation_energy_eV_per_atom": -4.256, "structure_is_from": "the Materials Project"}, {"formula": "ScN", "space_group": "Fm-3m", "share_of_atoms": 0.296, "formation_energy_eV_per_atom": -2.18, "structure_is_from": "the Materials Project"}], "energy_above_that_mixture_meV_per_atom": 78}, "notes_on_the_results": {"notes": ["Through its 3 N and 3 F, Sc1 shares edges with 9 Sc, and corners with 4 Sc (Sc–N/F–Sc 150 to 180°). Through its 5 N and 1 F, Sc2 shares edges with 10 Sc, and corners with 5 Sc (Sc–N/F–Sc 150 to 180°).", "No lower state came from starting with parallel spins."]}, "run_times": {"relaxation_and_ground_state": ["The learned potential PET-MAD, first guess at the structure, which DFT may not use (9 atoms): 13 s on 4 vCPUs (AMD EPYC).", "r²SCAN single point, 2 runs (9 atoms): 9 s (300 k-points, light settings) and 13 s (108 k-points, spin-polarised) on 4 vCPUs (Intel Xeon).", "r²SCAN single point, 3 runs (9 atoms): from 6 s (300 k-points, spin-polarised, light settings) to 12 s (882 k-points) on 16 vCPUs (Intel Xeon), summing to 26 s.", "r²SCAN relaxation, 2 runs (9 atoms): 16 s (400 k-points, 6 steps) and 22 s (882 k-points, 4 steps) on 16 vCPUs (Intel Xeon).", "r²SCAN single point with band energies (9 atoms, 400 k-points, bands at 546 k-points): 9 s on 16 vCPUs (Intel Xeon).", "Together these used 22 vCPU-minutes."]}}